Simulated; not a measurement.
{"formula": "Sc4AgGa2Al", "space_group": "R-3m", "property": "Bader charges", "method": {"name": "r²SCAN, with Bader's analysis of the density", "program": "our DFT code", "known_error": "In our tests on over 100 crystals, our DFT code's and VASP's mean charges of an element differed by 0.01 e in the median, and by about 0.3 e at most, in perchlorates, where our DFT code's match a calculation with all the electrons."}, "notes": ["Sites are numbered by element in the order of the structure's list, and are given only where an element's atoms differ by 0.05 e or more.", "A Bader charge is not an oxidation state: in a salt it's usually smaller, and in an alloy it also counts how the atoms share the space.", "Our own script averages the atoms' charges, and gives any maximum of the density on a bond between two like atoms of a non-metal or metalloid to those atoms.", "Electrons between the atoms, as in an electride, count as an atom's unless the density has a maximum there."], "values": {"mean_charges_e": {"Sc": 1.41, "Ag": -1.42, "Ga": -1.46, "Al": -1.31}, "charges_of_unlike_sites_e": {"Sc1": 1.38, "Sc2": 1.45}, "mean_basin_volumes_Å3": {"Sc": 12.3, "Ag": 25.9, "Ga": 26.1, "Al": 26.4}}, "structure": {"cell": {"a": 4.765, "c": 23.43}, "sites": [["Sc", "6c", 0, 0, 0.1246], ["Sc", "6c", 0, 0, 0.375], ["Ag", "3a", 0, 0, 0], ["Ga", "6c", 0, 0, 0.2515], ["Al", "3b", 0, 0, 0.5]], "relaxed_in": "r²SCAN", "starting_structure": "a calculated one from the Alexandria database"}, "ground_state": {"method": "r²SCAN", "program": "our DFT code", "energy_above_hull_meV_per_atom": 52, "magnetic_order": "none"}, "run_times": {"this_property": ["Our DFT code, r²SCAN single point with Bader charges (8 atoms, 784 k-points): 24 s on 4 vCPUs (AMD EPYC)."]}}